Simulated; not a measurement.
{"formula": "Rb2AgRhCl6", "space_group": "Fm-3m", "property": "effective masses", "method": {"name": "r²SCAN+rVV10 without spin–orbit coupling or phonons, as the bare bands' conductivity masses, averaged over each edge's carriers at 300 K", "program": "The DFT code and BoltzTraP2 26.3.1"}, "notes": ["The distance to the next band is the least at one k-point, among the states within 0.1 eV of the edge.", "Spin–orbit coupling splits a degenerate valence top, and in our tests on nine cubic crystals made the holes' density-of-states mass 1.8 times lighter.", "The remaining notes are on the crystal's structure and ground state.", "r²SCAN+rVV10 puts Cu's and Ag's filled d levels too high, so such a compound's gap is typically 1 to 2 eV too narrow, and can close."], "caution": "Some of these results are doubtful; see the notes after them.", "values": {"electron_mass_mₑ": 0.47, "electron_density_of_states_mass_mₑ": 0.98, "effective_density_of_conduction_states_at_300_K_per_cm3": 2.4e+19, "conduction_bottom_at": "X", "distance_to_the_next_conduction_band_eV": 1.76, "hole_mass_mₑ": 3.2, "hole_density_of_states_mass_mₑ": 13, "effective_density_of_valence_states_at_300_K_per_cm3": 1.2e+21, "valence_top_at": "X", "distance_to_the_next_valence_band_eV": 0.0}, "structure": {"cell": {"a": 9.968}, "sites": [["Rb", "8c", 0.25, 0.25, 0.25], ["Ag", "4a", 0, 0, 0], ["Rh", "4b", 0.5, 0.5, 0.5], ["Cl", "24e", 0.2632, 0, 0]], "relaxed_in": "r²SCAN+rVV10", "starting_structure": "a calculated one from the Open Quantum Materials Database"}, "ground_state": {"method": "r²SCAN+rVV10", "program": "dft", "energy_above_hull_meV_per_atom": 0, "magnetic_order": "none"}, "notes_on_the_results": {"notes": ["Two bands meet at the valence top, to within 5 meV.", "The gap of these bands, 1.03 eV, is well under HSE06's with spin–orbit coupling, 2.21, but HSE06 can overstate the gaps of such compounds, so either may be the nearer."], "on_the_method": {"known_error": "We have no test on bands as narrow as its holes', whose masses depend strongly on the functional, and whose real carriers often hop as small polarons."}}, "run_times": {"this_property": ["r²SCAN+rVV10 single point with band energies, 3 runs (10 atoms, 4×4×4 k-mesh): from 9 s (bands at 19 k-points) to 10 s (bands at 16 k-points) on 4 vCPUs (Intel Xeon), summing to 28 s.", "r²SCAN+rVV10 single point with band energies, 4 runs (10 atoms, 4×4×4 k-mesh): from 7 s (bands at 121 k-points) to 16 s (bands at 77 k-points) on 16 vCPUs, summing to 41 s.", "BoltzTraP2, band interpolation and Boltzmann transport (10 atoms, 6 bands, 205 irreducible k-points): 11 s on 4 vCPUs (Intel Xeon).", "Together these used 14 vCPU-minutes."]}}